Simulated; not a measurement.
{"formula": "CoPdSb6", "space_group": "C2/m", "property": "plasma frequency and Fermi velocity", "method": {"name": "r²SCAN+rVV10", "program": "The DFT code and BoltzTraP2 26.3.1", "known_error": "In our tests on 28 metals, its plasma frequencies missed the measured ones by 13% in the median and were mostly too high, most of all in the magnets Fe and FeSn, at 1.7 and 2.6 times the measured."}, "notes": ["BoltzTraP2 interpolated the bands from 1062 irreducible k-points. The sums over the Fermi surface are at 300 K, without spin–orbit coupling. The plasma frequency is Drude's, unscreened. All electrons are taken to have one mean free path λ, which isn't calculated. Correlations that make electrons heavier are left out.", "These are the figures of the magnetic order that is given, and can change much with that order.", "The remaining notes are on the crystal's structure and ground state.", "r²SCAN puts the magnetic metals Cr, Fe and Co too low in energy beside many of their compounds, so one that has been made can seem unstable, most of all where that element is among its competing phases."], "caution": "The crystal's structure or ground state is in some doubt; see the notes after the results.", "values": {"plasma_frequency_eV": 2.42, "rms_fermi_velocity_1e5_m_per_s": 3.64, "resistivity_times_mean_free_path_1e-16_ohm_m2": 33.1, "lowest_plasma_frequency_eV": 2.34, "highest_plasma_frequency_eV": 2.49, "resistivity_times_mean_free_path_along_best_axis_1e-16_ohm_m2": 30.9, "resistivity_times_mean_free_path_along_worst_axis_1e-16_ohm_m2": 34.5, "spin_polarisation_of_current_percent": 31}, "structure": {"cell": {"a": 13.007, "b": 9.226, "c": 9.25, "beta": 134.69}, "sites": [["Co", "4e", 0.25, 0.25, 0], ["Pd", "4f", 0.25, 0.25, 0.5], ["Sb", "4i", 0.1512, 0, 0.3039], ["Sb", "4i", 0.1702, 0, 0.0114], ["Sb", "8j", 0.0089, 0.3437, 0.8481], ["Sb", "8j", 0.1559, 0.1611, 0.666]], "relaxed_in": "r²SCAN+rVV10", "starting_structure": "a calculated one from the Alexandria database"}, "ground_state": {"method": "r²SCAN+rVV10", "program": "dft", "energy_above_hull_meV_per_atom": 31, "magnetic_order": "ferromagnetic", "kind_of_order_is_decided_in_this_method": false}, "notes_on_the_results": {"notes": ["The plasma frequency is 2.49 eV at 3° from c, 2.42 at 3° from the normal to the bc plane and 2.34 along b, with a root mean square of 2.42.", "The resistivity times λ is 30.9 × 10⁻¹⁶ Ω m² at 15° from c, 34.2 at 15° from the normal to the bc plane and 34.5 along b, with a harmonic mean of 33.1.", "The mean plasma frequency is 1.96 eV for the majority spin and 1.42 eV for the minority spin, which add in squares. In these sums the two spins have 0.20 and 0.22 states per eV and atom, with root-mean-square velocities of 4.26 and 2.95 × 10⁵ m/s. With one relaxation time, the current's spin polarisation is 31%, in favour of the majority spin.", "The remaining notes are on the crystal's structure and ground state.", "The magnetic order is undecided, since the lowest states are too close to rank with confidence. DFT often gives a metal weak moments that the real one lacks, so this one's may not be real."]}, "run_times": {"this_property": ["r²SCAN+rVV10 single point with band energies, 8 runs (16 atoms, 252 k-points, spin-polarised): from 83 s (bands at 320 k-points) to 2.7 min (bands at 143 k-points) on 16 vCPUs, summing to 16 min.", "BoltzTraP2, band interpolation and Boltzmann transport, 4 runs (16 atoms, 12 bands): from 8 s (57 irreducible k-points) to 16 s (1,062 irreducible k-points) on 4 vCPUs (AMD EPYC), summing to 42 s.", "Together these used 4.3 vCPU-hours."]}}